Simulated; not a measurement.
{"formula": "Ti6NiPt5", "space_group": "C2/m", "property": "relaxed structure and formation energy", "method": {"name": "r²SCAN", "program": "dft", "known_error": "On alloys and other crystals with few anions or none in our tests, it missed measured formation enthalpies by 0.05 eV per atom and volumes by 1.5% on average. Its competing phases and elements may have used any of our builds. Put on one zero, their energies agreed within 0.13 meV per atom in nine of ten, but about one magnetic run in fifty ended in another state."}, "notes": ["A learned potential took the relaxation's first steps, and DFT finished it. No distortion of lower symmetry was looked for, except any that an order of spins or orbitals brings, so the crystal may be unstable against one.", "The values with spin–orbit coupling rest on a further run, with no atom moved and the spins started along c. All the others leave it out.", "The hull is built from a list of measured and predicted phases of these elements, in the same method. Most of those were relaxed by a learned potential and then loosely by DFT, which in a few left the potential's cell as it was.", "In our tests the cohesive energies of 22 transition metals missed by 0.4 eV per atom on average, and a compound carries its elements' errors in proportion.", "The states at the Fermi level are averaged over about 0.1 eV.", "A label such as Ti1 counts that element's sites, in the structure's order.", "The formation energy is relative to ω-Ti (lower in r²SCAN than its usual form), ferromagnetic fcc Ni and fcc Pt.", "Our list of phases has no other structure of this formula, so none was compared.", "r²SCAN can give a metal moments that are too large, or that the real one lacks, and can choose the wrong order."], "values": {"formation_energy_eV_per_atom": -0.878, "energy_above_hull_meV_per_atom": 36, "cohesive_energy_eV_per_atom": 5.98, "band_gap_eV": 0.0, "states_at_fermi_level_per_eV_per_atom": 0.64, "unenhanced_sommerfeld_coefficient_mJ_per_K2_per_mol_of_atoms": 1.5, "density_g_per_cm3": 12.15, "volume_Å3_per_atom": 15.05, "magnetic_order": "antiferromagnetic", "kind_of_order_is_decided_in_this_method": true, "net_moment_μB_per_formula_unit": 0.0, "formation_energy_with_spin_orbit_eV_per_atom": -0.873, "band_gap_with_spin_orbit_eV": 0.0, "states_at_fermi_level_with_spin_orbit_per_eV_per_atom": 0.63, "dimensions_of_bonding": 3, "is_polar": false, "nearest_neighbours_Å": {"Ti–Ni": 2.72, "Ti–Pt": 2.72}, "neighbours": {"Ti1": "6 Pt (2 at 2.73 and 4 at 2.77 Å), 2 Ni at 2.75 Å and 4 Ti (1 at 2.75, 2 at 2.78 and 1 at 2.85 Å) [cuboctahedron]", "Ti2": "7 Pt at 2.72 to 2.81 Å, 1 Ni at 2.72 Å and 4 Ti at 2.77 to 2.84 Å [cuboctahedron]", "Ni": "8 Ti (4 at 2.72 and 4 at 2.75 Å) and 4 Pt (2 at 2.76 and 2 at 2.80 Å) [cuboctahedron]", "Pt1": "8 Ti (4 at 2.74 and 4 at 2.77 Å), 2 Pt at 2.80 Å and 2 Ni at 2.80 Å [cuboctahedron]", "Pt2": "8 Ti at 2.72 to 2.81 Å, 1 Ni at 2.76 Å and 3 Pt (2 at 2.80 and 1 at 2.83 Å) [cuboctahedron]", "Pt3": "8 Ti (2 at 2.76, 4 at 2.77 and 2 at 2.78 Å) and 4 Pt (3 at 2.80 and 1 at 2.83 Å) [cuboctahedron]"}, "lowest_mixture_of_other_formulas": [{"formula": "TiPt", "space_group": "P2_1/m", "share_of_atoms": 0.667, "formation_energy_eV_per_atom": -1.005, "structure_is_by_analogy": true}, {"formula": "Ti5Pt3", "space_group": "P-4m2", "share_of_atoms": 0.222, "formation_energy_eV_per_atom": -0.866, "structure_is_by_analogy": true}, {"formula": "TiNi3", "space_group": "P6_3/mmc", "share_of_atoms": 0.111, "formation_energy_eV_per_atom": -0.465, "structure_is_from": "the Materials Project"}], "energy_above_that_mixture_meV_per_atom": 36}, "structure": {"cell": {"a": 13.572, "b": 5.601, "c": 4.753, "beta": 91.57}, "sites": [["Ti", "4g", 0, 0.2456, 0], ["Ti", "8j", 0.1644, 0.2474, 0.6645], ["Ni", "2c", 0, 0, 0.5], ["Pt", "2d", 0, 0.5, 0.5], ["Pt", "4i", 0.1646, 0, 0.1716], ["Pt", "4i", 0.3332, 0, 0.8335]], "relaxed_in": "r²SCAN", "before_relaxation": {"source": "a calculated one from the Alexandria database", "space_group": "C2/m", "cell": {"a": 13.633, "b": 5.626, "c": 4.774, "beta": 91.56}, "sites": [["Ti", "4g", 0, 0.2465, 0], ["Ti", "8j", 0.1646, 0.248, 0.6636], ["Ni", "2c", 0, 0, 0.5], ["Pt", "2d", 0, 0.5, 0.5], ["Pt", "4i", 0.1642, 0, 0.1709], ["Pt", "4i", 0.333, 0, 0.8339]]}}, "run_times": {"relaxation_and_ground_state": ["The learned potential PET-OMat, first guess at the structure, which DFT may not use (12 atoms): 9 s on 4 vCPUs (AMD EPYC).", "r²SCAN single point, 2 runs (12 atoms): 9 s (192 k-points, light settings) and 13 s (48 k-points, spin-polarised) on 4 vCPUs (AMD EPYC).", "r²SCAN single point, 28 runs (spin-polarised): from 14 s (24 atoms, 120 k-points, light settings) to 2.1 min (24 atoms, 288 k-points) on 16 vCPUs, summing to 24 min.", "r²SCAN relaxation, 4 runs (spin-polarised): from 54 s (12 atoms, 216 k-points, 6 steps) to 2.4 min (24 atoms, 288 k-points, 4 steps) on 16 vCPUs (Intel Xeon), summing to 6.6 min.", "r²SCAN single point, 4 runs (spin-polarised, light settings): from 71 s to 11 min (both of those: 12 atoms, 192 k-points) on 16 vCPUs (Intel Xeon), summing to 20 min.", "r²SCAN single point with band energies (24 atoms, 288 k-points, bands at 164 k-points, spin-polarised): 3.3 min on 16 vCPUs (Intel Xeon).", "r²SCAN single point with density of states (24 atoms, 45 k-points, 360-point k-mesh for the density of states, spin-polarised): 37 s on 16 vCPUs (AMD EPYC).", "r²SCAN+SOC single point with density of states (24 atoms, 45 k-points, 360-point k-mesh for the density of states): 4.3 min on 16 vCPUs (Intel Xeon).", "Together these used 16 vCPU-hours."]}}